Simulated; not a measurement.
{"title": "Electromigration: the electrons' wind on dissolved Re as it jumps into a vacancy of Nb", "method": "Plane-wave PAW DFT, at 570 eV with a Fermi–Dirac smearing of 0.1 eV and no spin–orbit coupling, in a cell of 64 sites at the cold lattice. r²SCAN relaxed this named jump's ends, from shaken starts, and its path, by a nudged elastic band of five images, and searched its start and top for lower electronic states. Other routes through the crystal weren't searched here. On a spline through that band, and with no further relaxation, 11 images (half of them by symmetry) gave self-consistent Hamiltonians on 5×5×5 k-points, which the program projected on s, p and d orbitals on 2×2×2. The highest energy is that of a parabola through the top three. The wind is from our own script, and not from that program. It sets each Hamiltonian into the infinite crystal, solves for the scattered waves at the Fermi level (broadened by 0.06 eV) to all orders, fills them as a current would with one relaxation time for all, and sums their work on the atom and its yielding neighbours. Between images it interpolates the Hamiltonians by a cubic, and takes more points of that wherever the force peaks. PBEsol, RPBE and LAK take the same path, scaled to each one's own volume of the crystal, and start from the same spin state. This is a jump in the bulk, whereas atoms in a thin line mostly move along its boundaries and faces. LAK's energies aren't given.", "our tests": "From cells of 64 sites to ones of 108 or 125, r²SCAN's K changed by 1 to 11% for the own atoms of Al, Cu and Mo, by 9 µΩ·cm (over half of a value near zero) for Rh's, and by 40% for Ni in NiAl. From about 100 sites to twice as many, it changed by 7% for that jump and by 4% for one of Al in CuAl2. Twice as many images changed it by 2% or less for Mn in Cu and Nb in Al3Nb, by 3 and 12 µΩ·cm (17% and nearly all, of values near zero) for Ir in IrAl and Rh in RhSi, and by 6 to 48% for Co in Cu, Rh, Ir, W and Co2Si, whose electronic state seems to switch on the way. A band of 11 images changed it by at most 5% in five crooked jumps, and twice the broadening raised Mo's by 11%. On unrelaxed jumps in PBEsol, a rough second route through the program's own linear response gave the force at the top within about 15% in Cu and Al and 35% in Mo. The single relaxation time is untested, and matters most where electrons and holes nearly cancel.", "lab check": "This method missed its lab check. Against 14 firmly measured effective charges times resistivities, nearly all in noble or simple metals, the main method had the wrong sign in 1 (sodium, whose cold cell distorted), and erred by a factor of 1.7 on average, with a wrong sign counted as tenfold. Against 14 less certain ones it had the wrong sign in 4, and the factor was 3.3. In transition metals its sign was wrong in 3 of 4. Most measurements include the direct force, and laboratories differ severalfold. We found none for Ru, Mo, Rh, Ir, W or a compound.", "host": {"formula": "Nb", "structure": "bcc", "space group": "Im-3m (229)", "a, b and c in r²SCAN, Å": [3.304, 3.304, 3.304]}, "jump": {"sites": "from the Nb site to another", "length, Å": 2.86, "in units of a, b and c": [0.5, 0.5, 0.5]}, "result": {"about": "K is the current's work over the whole jump, divided by the jump's length, the charge e and the current density. It's negative where the atom is pushed along the electrons' flow, towards the anode, and K over the metal's resistivity is the wind's part of this jump's effective charge Z*. The field's direct force isn't in it. An element's measured Z* combines all the jumps that carry it through the crystal, and a solute's also has the flow of vacancies around it.", "the wind's coefficient K, in µΩ·cm, for a current along the jump": {"r²SCAN": 105, "PBEsol": 95, "RPBE": 105, "LAK": 118}, "K with the Fermi level 0.05 eV lower and higher, in r²SCAN": [95, 114], "direction": "As calculated, with the current along the jump, the wind pushes it against the electrons' flow in each method, and their range is 22% of their mean. K's real sign may be the opposite, since this method often had the wrong sign against the few, uncertain measurements in transition metals.", "the size of its mean force at 10 MA/cm², in r²SCAN, eV/µm": 0.1, "the highest energy over the start, with no current, eV": {"r²SCAN": 1.48, "PBEsol": 1.44, "RPBE": 1.34}, "rates": {"about": "The common logarithm of (kT/h) exp(−E/kT), per second, for this jump once the vacancy is there, with the highest energy as E. The prefactor is assumed, so it may be a power of ten or two off. In our tests, larger cells changed such barriers by up to 7%, or by up to about 2.5 powers of ten at 105 °C.", "105 °C": {"r²SCAN": -6.8, "PBEsol": -6.3, "RPBE": -5.0}, "400 °C": {"r²SCAN": 2.1, "PBEsol": 2.4, "RPBE": 3.1}}}, "along the path, in r²SCAN": {"the atom's progress along the jump at each image, Å": [-0.08, 0.13, 0.42, 0.78, 1.12, 1.44, 1.75, 2.1, 2.46, 2.74, 2.94], "energy at each image, eV": [0.0, 0.16, 0.62, 1.21, 1.45, 1.48, 1.45, 1.21, 0.62, 0.16, 0.0], "K in each stretch between images, µΩ·cm": [-59, -9, 67, 162, 271, 271, 161, 67, -9, -62], "its nearest atoms in r²SCAN, Å": {"at the start": ["1 Nb at 2.76", "3 Nb at 2.78", "3 Nb at 2.80", "1 Nb at 3.22", "2 Nb at 3.23", "2 Nb at 3.27", "1 Nb at 3.28"], "at the top": ["4 Nb at 2.73", "2 Nb at 2.74"]}, "the whole defect's resistivity, µΩ·cm per at.%": {"by our script, with Ziman's formula, along the jump": {"at the start": 6.85, "at the middle image": 9.53}, "at the start, as a mean over directions": {"by that formula": 6.61, "by the program's own solver, in r²SCAN": 6.74}}}, "series": ["The electrons' wind on dissolved Re in conductors for wiring", "The electrons' wind on atoms that jump 2.86 Å into a vacancy of Nb"], "structures, in r²SCAN": {"crystal": {"primitive vectors, Å": [[-1.6522, 1.6522, 1.6522], [1.6522, -1.6522, 1.6522], [1.6522, 1.6522, -1.6522]], "atoms, Å": ["Nb 0 0 0"], "supercell, in primitive vectors": [[4, 0, 0], [0, 4, 0], [0, 0, 4]]}, "the jump's two sites, Å": [[0.0, 0.0, 0.0], [1.6522, 1.6522, 1.6522]], "the atom and its nearest at the start, from its first site": ["Re -0.045 -0.048 -0.046", "Nb -1.641 -1.641 -1.64", "Nb 1.601 -1.628 -1.628", "Nb -1.628 -1.628 1.602", "Nb -1.628 1.6 -1.63", "Nb 1.584 -1.631 1.585", "Nb 1.584 1.583 -1.634", "Nb -1.633 1.583 1.583", "Nb 3.171 0.122 0.126", "Nb 0.119 3.173 0.121", "Nb 0.12 0.119 3.176", "Nb -0.014 -3.32 -0.016", "Nb -3.319 -0.016 -0.018", "Nb -0.017 -0.017 -3.323", "Nb -3.309 -3.311 -0.012", "Nb -0.015 -3.312 -3.31"], "the atom and its nearest at the top, from its first site": ["Re 0.826 0.825 0.825", "Nb 1.612 -1.672 1.611", "Nb 3.325 0.044 0.043", "Nb 0.041 3.323 0.041", "Nb -1.674 1.608 1.609", "Nb 1.61 1.61 -1.679", "Nb 0.043 0.043 3.33", "Nb -1.558 -1.559 1.587", "Nb 1.589 -1.56 -1.558", "Nb 3.21 3.211 0.066", "Nb 0.063 3.212 3.211", "Nb -1.562 1.587 -1.562", "Nb 3.214 0.065 3.214", "Nb -1.578 -1.579 -1.571", "Nb 3.23 3.23 3.223", "Nb 0.013 -3.344 0.01", "Nb 0.009 0.009 -3.343", "Nb -3.346 0.01 0.008", "Nb 1.639 4.997 1.642", "Nb 1.643 1.643 4.996", "Nb 4.998 1.642 1.644"]}, "run_times": ["r²SCAN relaxation of the perfect crystal (1 atoms): 4 s on 8 vCPUs (AMD EPYC).", "r²SCAN relaxations and nudged elastic band in the DFT code (63 atoms): 8,288 s on 16 vCPUs (Intel Xeon Platinum 8375C).", "r²SCAN single points along a jump, with their models in local orbitals, in the DFT code (63 atoms): 1,850 s on 16 vCPUs (AMD EPYC 9755).", "PBEsol stresses of the perfect crystal, for its volume, in the DFT code (1 atoms): 7 s on 8 vCPUs (AMD EPYC).", "PBEsol single points along a jump, with their models in local orbitals, in the DFT code (63 atoms): 1,506 s on 16 vCPUs (Intel Xeon).", "RPBE stresses of the perfect crystal, for its volume, in the DFT code (1 atoms): 7 s on 8 vCPUs (AMD EPYC).", "RPBE single points along a jump, with their models in local orbitals, in the DFT code (63 atoms): 779 s on 16 vCPUs (AMD EPYC).", "LAK stresses of the perfect crystal, for its volume, in the DFT code (1 atoms): 10 s on 8 vCPUs (AMD EPYC).", "LAK single points along a jump, with their models in local orbitals, in the DFT code (63 atoms): 1,204 s on 16 vCPUs (Intel Xeon 6975P-C).", "r²SCAN residual resistivity in the DFT code (63 atoms): 124 s on 16 vCPUs (AMD EPYC)."]}